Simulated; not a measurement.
{"formula": "Nb2C", "space_group": "Pnma", "property": "relaxed structure and ground state", "method": {"name": "BLYP", "program": "dft", "in_general": "The crystal is relaxed with density functional theory in a plane-wave PAW code, using BLYP, a GGA functional, with spin. DFT starts from a learned potential's guess (PET-MAD or PET-OMat) where that lies near the starting structure, and from the starting structure too where the guess goes far. A few collinear magnetic orders are tried wherever a moment survives, and the relaxation keeps the starting symmetry unless such an order lowers it. All this is at 0 K, for perfectly ordered crystals, without zero-point energy, spin–orbit coupling, a Hubbard U or long-range dispersion forces.", "caveats": ["This is the form with its C ordered in Pnma. Other orderings have been reported."]}, "structure": {"cell": {"a": 11.113, "b": 3.14, "c": 5.029}, "sites": [["Nb", "4c", 0.0458, 0.25, 0.2456], ["Nb", "4c", 0.2031, 0.25, 0.7356], ["C", "4c", 0.3751, 0.25, 0.4909]], "relaxed_in": "BLYP", "starting_structure": "a calculated one from the Materials Project", "before_relaxation": {"space_group": "Pnma", "cell": {"a": 11.036, "b": 3.106, "c": 4.992}, "sites": [["Nb", "4c", 0.0463, 0.25, 0.2464], ["Nb", "4c", 0.203, 0.25, 0.7335], ["C", "4c", 0.3755, 0.25, 0.4896]]}}, "values": {"volume_Å3_per_atom": 14.63, "density_g_per_cm3": 7.49, "formation_energy_eV_per_atom": -0.451, "band_gap_eV": 0.0, "magnetic_order": "none"}, "notes_on_the_results": {"notes": ["Relaxed Nb₂C: space group Pnma, 12 atoms in the primitive cell, 14.63 Å³ per atom, 7.49 g/cm³", "Neighbours: Nb1 has 3 C (2 at 2.21 and 1 at 2.24 Å) and 12 Nb at 3.02 to 3.20 Å. Nb2 has 3 C (2 at 2.21 and 1 at 2.27 Å) and 12 Nb at 3.02 to 3.20 Å. C has 6 Nb (4 at 2.21, 1 at 2.24 and 1 at 2.27 Å) [CNb₆ octahedron].", "Formation energy: −0.451 eV per atom, from bcc Nb (space group Im-3m) and graphite (space group P6_3/mmc).", "Magnetism: no moments. No lower state came from starting with parallel spins.", "Band gap (BLYP): none, as the valence and conduction bands overlap, by at least 0.57 eV. The density of states at the Fermi level, averaged over about 0.1 eV, is 0.30 per eV per atom."]}, "run_times": {"this_calculation": ["BLYP single point, 5 runs (12 atoms): from 7 s (216 k-points, light settings) to 22 s (462 k-points) on 4 vCPUs (Intel Xeon), summing to 84 s.", "BLYP relaxation (12 atoms, 240 k-points, 6 steps): 11 s on 16 vCPUs (AMD EPYC).", "BLYP single point with band energies, 2 runs (12 atoms, 264 k-points): 11 s (bands at 246 k-points) and 11 s (bands at 725 k-points) on 16 vCPUs (AMD EPYC).", "BLYP single point with band energies, 2 runs (12 atoms, 264 k-points): 14 s (bands at 15 k-points) and 20 s (bands at 58 k-points) on 4 vCPUs (Intel Xeon).", "Together these used 17 vCPU-minutes."]}}